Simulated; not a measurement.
{"formula": "Cr4Zr3NbF24", "space_group": "Pm", "property": "relaxed structure and formation energy", "method": {"name": "r²SCAN+U (U = 1 eV on Cr)", "program": "dft", "known_error": "On oxides and halides with a U in our tests, it missed measured formation enthalpies by 0.03 eV per atom and volumes by 1% on average. Its competing phases and elements may have used any of our builds. Put on one zero, their energies agreed within 0.13 meV per atom in nine of ten, but about one magnetic run in fifty ended in another state."}, "notes": ["The hull is built from a list of measured and predicted phases of these elements, in the same method. Most of those were relaxed by a learned potential and then loosely by DFT, which in a few left the potential's cell as it was.", "The energies of the metals with a U, and of O₂, F₂ and Cl₂, each have a shift that is fitted to measured formation enthalpies.", "In our tests on fluorides of Cr and Co, the method favoured the metal's higher valence by about 0.2 eV per metal atom, which bears on the energy above the hull.", "A label such as Cr1 counts that element's sites, in the structure's order.", "Our list of phases has no other structure of this formula, so none was compared.", "The relaxed crystal is itself among the listed phases, one from the Materials Project.", "r²SCAN+U can choose the wrong magnetic order, or give one to a crystal that really has none."], "caution": "Some of these results are doubtful; see the notes after them.", "structure": {"cell": {"a": 5.832, "b": 8.054, "c": 11.635, "beta": 90.07}, "sites": [["Cr", "1a", 0, 0, 0], ["Cr", "1a", 0.0078, 0, 0.4993], ["Cr", "1b", 0.4998, 0.5, 0.2488], ["Cr", "1b", 0.5097, 0.5, 0.7526], ["Zr", "1a", 0.4786, 0, 0.2453], ["Zr", "1a", 0.5298, 0, 0.7526], ["Zr", "1b", 0.0296, 0.5, 0.4993], ["Nb", "1b", 0.9793, 0.5, 0.0044], ["F", "1a", 0.1925, 0, 0.1423], ["F", "1a", 0.2543, 0, 0.3805], ["F", "1a", 0.2715, 0, 0.6438], ["F", "1a", 0.3316, 0, 0.8894], ["F", "1a", 0.7396, 0, 0.3531], ["F", "1a", 0.6697, 0, 0.1067], ["F", "1a", 0.7574, 0, 0.6175], ["F", "1a", 0.8137, 0, 0.856], ["F", "1b", 0.1581, 0.5, 0.1429], ["F", "1b", 0.2053, 0.5, 0.8837], ["F", "1b", 0.3016, 0.5, 0.3882], ["F", "1b", 0.2715, 0.5, 0.6278], ["F", "1b", 0.7025, 0.5, 0.1112], ["F", "1b", 0.7437, 0.5, 0.8775], ["F", "1b", 0.8162, 0.5, 0.3676], ["F", "1b", 0.7839, 0.5, 0.6149], ["F", "2c", 0.0245, 0.2487, 0.5003], ["F", "2c", 0.4812, 0.2521, 0.2466], ["F", "2c", 0.5246, 0.252, 0.7514], ["F", "2c", 0.9824, 0.2489, 0.0026]], "relaxed_in": "r²SCAN+U (U = 1 eV on Cr)", "before_relaxation": {"source": "a calculated one from the Materials Project", "space_group": "Pm", "cell": {"a": 5.838, "b": 8.054, "c": 11.629, "beta": 90.03}, "sites": [["Cr", "1a", 0, 0, 0], ["Cr", "1a", 0.004, 0, 0.5001], ["Cr", "1b", 0.4974, 0.5, 0.2492], ["Cr", "1b", 0.5035, 0.5, 0.7534], ["Zr", "1a", 0.4778, 0, 0.2498], ["Zr", "1a", 0.5255, 0, 0.7503], ["Zr", "1b", 0.0239, 0.5, 0.5015], ["Nb", "1b", 0.9824, 0.5, 0.0021], ["F", "1a", 0.2201, 0, 0.1309], ["F", "1a", 0.2201, 0, 0.3688], ["F", "1a", 0.2984, 0, 0.6249], ["F", "1a", 0.2981, 0, 0.8755], ["F", "1a", 0.7049, 0, 0.3758], ["F", "1a", 0.7055, 0, 0.1254], ["F", "1a", 0.7823, 0, 0.63], ["F", "1a", 0.7843, 0, 0.8678], ["F", "1b", 0.1828, 0.5, 0.1378], ["F", "1b", 0.1868, 0.5, 0.8682], ["F", "1b", 0.2818, 0.5, 0.3822], ["F", "1b", 0.282, 0.5, 0.6218], ["F", "1b", 0.7181, 0.5, 0.1199], ["F", "1b", 0.7192, 0.5, 0.8843], ["F", "1b", 0.7922, 0.5, 0.3767], ["F", "1b", 0.7942, 0.5, 0.6262], ["F", "2c", 0.0197, 0.2488, 0.5016], ["F", "2c", 0.4827, 0.2525, 0.2494], ["F", "2c", 0.518, 0.2524, 0.7506], ["F", "2c", 0.9872, 0.2465, 0.0022]]}}, "values": {"formation_energy_eV_per_atom": -3.398, "energy_above_hull_meV_per_atom": 43, "band_gap_eV": 0.91, "density_g_per_cm3": 3.13, "volume_Å3_per_atom": 17.08, "magnetic_order": "antiferromagnetic", "kind_of_order_is_decided_in_this_method": true, "net_moment_μB_per_formula_unit": 0.0, "dimensions_of_bonding": 3, "is_polar": true, "nearest_neighbours_Å": {"Nb–F": 1.92, "Zr–F": 1.96, "Cr–F": 1.99}, "neighbours": {"Cr1, Cr2, Cr3 and Cr4": "6 F (4 at 1.99 to 2.01 and 2 at 2.27 to 2.34 Å) [CrF₆ octahedron, uneven bonds, angles 86 to 95°]", "Zr1, Zr2 and Zr3": "6 F at 1.96 to 2.06 Å [ZrF₆ octahedron, angles 86 to 95°]", "Nb": "6 F at 1.92 to 2.04 Å [NbF₆ octahedron, angles 85 to 104°]", "F1, F2, F7, F8, F11, F12, F17, F18 and F19": "1 Cr at 1.99 to 2.01 Å and 1 Zr at 2.02 to 2.06 Å (Cr–F–Zr 159 to 180°)", "F3, F4, F5, F6, F15 and F16": "1 Zr at 1.96 to 1.97 Å and 1 Cr at 2.27 to 2.32 Å (Zr–F–Cr 157 to 178°)", "F9 and F10": "1 Nb at 1.92 to 1.93 Å and 1 Cr at 2.34 Å (Nb–F–Cr 155 to 174°)", "F13, F14 and F20": "1 Cr at 1.99 to 2.01 Å and 1 Nb at 2.02 to 2.04 Å (Cr–F–Nb 164 to 180°)"}, "shortest_distances_of_other_pairs_Å": {"Cr–Zr": 3.97, "Cr–Nb": 3.99}, "lowest_mixture_of_other_formulas": [{"formula": "ZrF4", "space_group": "P2_1/c", "share_of_atoms": 0.469, "formation_energy_eV_per_atom": -4.062, "structure_is_from": "the Materials Project"}, {"formula": "CrF3", "space_group": "R-3c", "share_of_atoms": 0.396, "formation_energy_eV_per_atom": -3.044, "structure_is_from": "the Materials Project"}, {"formula": "Nb2F5", "space_group": "Im-3m", "share_of_atoms": 0.109, "formation_energy_eV_per_atom": -3.037, "structure_is_from": "the Materials Project"}, {"formula": "Cr", "share_of_atoms": 0.026}], "energy_above_that_mixture_meV_per_atom": 43}, "notes_on_the_results": {"notes": ["DFT reaches this structure both by itself and after a learned potential has taken the relaxation's first steps. No distortion of lower symmetry was looked for, except any that an order of spins or orbitals brings, so the crystal may be unstable against one.", "Through their 6 F, Cr1, Cr3 and Cr4 each share corners with 4 Zr and 2 Nb. Through its 6 F, Cr2 shares corners with 6 Zr. Through its 6 F, each Zr shares corners with 6 Cr. Through its 6 F, Nb shares corners with 6 Cr.", "The formation energy is relative to Cr's fitted energy, ω-Zr (not its usual form), bcc Nb and F₂'s fitted energy.", "The lowest calculated mixture of competing phases rests on the fitted energy of Cr, with which that metal's compounds are usually off by 0.1 eV for each of its atoms, and seldom by over 0.3. Alloys and other metal-rich compounds of Cr are left out in r²SCAN+U, and one of them might lower the mixture.", "Occupations of the d shells' natural orbitals, out of 1 for each spin, with U = 1 eV on Cr: Cr1, majority 0.98 × 2, 0.97, 0.96, 0.15 and minority 0.12, 0.07, 0.05, 0.03 × 2; Cr2, majority 0.98 × 2, 0.97, 0.96, 0.15 and minority 0.12, 0.07, 0.04, 0.03 × 2; Cr3, majority 0.98 × 2, 0.97, 0.95, 0.15 and minority 0.12, 0.06, 0.05, 0.03 × 2; Cr4, majority 0.98 × 2, 0.97, 0.96, 0.15 and minority 0.12, 0.07, 0.05, 0.03 × 2.", "The electrons with a U may settle in several states, and this is the lowest that a search found in this cell.", "Whether the band gap is direct is left open, since the calculated cell, of 64 atoms, is nearly 4 copies of a smaller one, whose bands it folds together.", "The crystal has moments on Nb, which has no U, and in our tests on such compounds the gap in r²SCAN+U was typically a third of HSE06's."]}, "run_times": {"relaxation_and_ground_state": ["The learned potential PET-OMat, first guess at the structure, which DFT may not use (32 atoms): 16 s on 4 vCPUs (AMD EPYC).", "r²SCAN+U single point, 82 runs (spin-polarised): from 24 s (32 atoms, 16 k-points) to 4.9 min (64 atoms, 48 k-points) on 16 vCPUs (AMD EPYC), summing to 91 min.", "r²SCAN+U search for the lowest filling of the orbitals, 3 runs (spin-polarised, light settings): from 81 s (64 atoms, 2 k-points) to 4.1 min (32 atoms, 4 k-points) on 4 vCPUs (AMD EPYC), summing to 8.1 min.", "r²SCAN+U relaxation, 2 runs (32 atoms, spin-polarised, 9 steps): 62 s (16 k-points) and 2.5 min (36 k-points) on 16 vCPUs (AMD EPYC).", "r²SCAN+U single point with band energies, 2 runs (64 atoms, 48 k-points, spin-polarised): 7.1 min (bands at 51 k-points) and 9.5 min (bands at 74 k-points) on 16 vCPUs (AMD EPYC).", "Together these used 30 vCPU-hours."]}}